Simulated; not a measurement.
{"formula": "K3TeF", "space_group": "Pm-3m", "property": "refractive index and optical absorption", "method": {"name": "r²SCAN+rVV10 by independent particles, moved to HSE06's gap, without excitons, local fields, phonons or spin–orbit coupling", "program": "dft", "known_error": "In our tests on 54 crystals with direct gaps over 1.2 eV, it missed the refractive index measured below the gap by 3% on average, while Abbe numbers were about a quarter too high, and absorption near the edge was often only half the measured."}, "notes": ["The onsets share the error of HSE06's gap. In our tests on 150 semiconductors to which it gave 1 to 4 eV, HSE06 missed the measured gap by 0.3 eV on average, and was up to about 1 eV too narrow in ionic ones.", "The remaining notes are on the crystal's structure and ground state.", "The gap in r²SCAN+rVV10 is typically 20 to 30% too narrow, by our tests.", "With spin–orbit coupling a gap in r²SCAN+rVV10 is usually too narrow, so it needn't be nearer the real one than the gap without."], "caution": "Some of these results are doubtful; see the notes after them.", "structure": {"cell": {"a": 5.212}, "sites": [["K", "3c", 0, 0.5, 0.5], ["Te", "1a", 0, 0, 0], ["F", "1b", 0.5, 0.5, 0.5]], "relaxed_in": "r²SCAN+rVV10", "starting_structure": "a calculated one from the Open Quantum Materials Database"}, "values": {"refractive_index_at_long_wavelengths": 1.89, "electronic_permittivity": 3.59, "refractive_index_at_589_nm": 1.98, "abbe_number": 14, "onset_of_direct_absorption_at_1_per_μm_eV": 3.5, "onset_above_band_gap_eV": 0.02, "onset_of_direct_absorption_at_10_per_μm_eV": 4.11, "direct_absorption_at_589_nm_per_μm": 0, "efficiency_of_an_ideal_solar_cell_0.5_μm_thick_by_direct_absorption_percent": 1.2}, "ground_state": {"method": "r²SCAN+rVV10", "program": "dft", "energy_above_hull_meV_per_atom": 0, "magnetic_order": "none"}, "notes_on_the_results": {"notes": ["Every transition is moved up by 0.31 eV, which makes the least direct gap 3.48 eV, as in HSE06. That is also its band gap.", "The transition across r²SCAN+rVV10's least direct gap, at Γ, is allowed: its Kane energy 2|p|²/m is 7.00 eV, as a mean over polarisations. That is summed over the 3 transitions within about 0.03 eV of the lowest.", "Up to 10 eV, the mean ε₂, smoothed by 0.1 eV, has peaks of 10 at 6.0 eV, 3.2 at 7.2 eV and 1.4 at 9.5 eV.", "Spin–orbit coupling, which is left out, narrows the least direct gap by 0.24 eV, and may move the onsets by as much."]}, "run_times": {"this_property": ["HSE06 single point (5 atoms, 32 k-points): 5 s on 16 vCPUs (AMD EPYC).", "r²SCAN+rVV10 single point with independent-particle optics (5 atoms, 108 k-points, 51 bands, k·p interpolation between the k-points): 8 s on 4 vCPUs (AMD EPYC).", "r²SCAN+rVV10 single point with independent-particle optics (5 atoms, 108 k-points, 1 k-point for the optics, 12 empty bands): 4 s on 4 vCPUs (AMD EPYC).", "Together these used 2.1 vCPU-minutes."]}}